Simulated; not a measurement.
{"fragment": "H", "formula": "H", "covered_by": "Si*, 12 in the cell, or 11.5 a nm²", "face": "δ-Ni₂Si(100)", "about": "Part of a network of reactions for the thermal atomic layer deposition of Ni2Si on itself. The slab was cut from the crystal at rev-vdW-DF2's lattice (a = 5.016, b = 3.715, c = 7.040 Å), and is 6.9 Å thick, with its lowest 44% of atoms held and Ni outermost. In rev-vdW-DF2 it had the lowest surface energy, by only 1 to 3%, of 57 endings of 9 low-index faces that aren't polar, each in its smallest cell, at chemical potentials midway between those of the film's equilibria with its two neighbouring solids. In rev-vdW-DF2's tests of this slab with Cl, CO and an adatom, a finer k-mesh than the energies' moved an energy of adsorption by up to 0.007 eV (0.5%), a wider cell (where the site was the same) by 0.009 eV (0.7%), and more held layers by 0.07 eV (5.0%), where the percentages are of those energies' mean size. The film is taken to be this form of the crystal, though it may grow in another, or be amorphous.", "method": "Plane-wave PAW DFT in our DFT code. rev-vdW-DF2 made the structures and vibrations, from starts that learned potentials proposed, and r²SCAN+rVV10, optB88-vdW and RPBE are single points on those structures. optB88-vdW is close kin to rev-vdW-DF2, so their agreement shows little. RPBE has no dispersion, so it binds large fragments too weakly, to the slab and to each other. A star marks what is adsorbed. Energies are electronic, with no zero-point energy unless they say so. PET-MAD ran with D3 dispersion. The slab is Ni48Si24, with its lowest 32 atoms held, in a cell of 1.05 nm² by 22.5 Å, with a dipole correction. Its k-mesh is 2×2 shifted for structures and 3×3 for energies, which are extrapolated from a Gaussian smearing of 0.2 eV. Each energy had a search for lower electronic states. rev-vdW-DF2's also tested for a magnet, and the other methods have spin only where it found one. In a bond or a structure the slab's atoms are marked (s) and the layer's (l), and z is from the slab's highest atom under the layer alone. Atoms count as bonded within 1.22 times the sum of their covalent radii plus 0.1 Å, and hollows of different stacking aren't told apart. Wavenumbers are with the slab held still, so by the reduced mass the stretch of a bond to one of its atoms is too low, by up to about half where that atom is much the lighter. The layer is held still too, so the stretch of a heavy atom's bond to one of its light atoms can be several times too low. The layer serves as the surface. Its atoms stay near their places in the lowest arrangement found in which all touch the slab, and none of the slab's moves by over about 1.8 Å. Each energy is taken against that layer alone. Whatever the equation names is added to the whole layer. Whether such a layer would form, or last at a process's temperature, isn't tested here.", "the_layer_alone_in_rev-vdW-DF2": {"copies_by_their_bonds": {"Si to 3 Ni and 2 Si": 4, "Si to 3 Ni and 3 Si": 2, "Si to 2 Ni": 2, "Si to 3 Ni and 1 Si": 1, "Si to 3 Ni": 1, "Si to 4 Ni and 1 Si": 1, "Si to 1 Ni": 1}, "contacts_of_bonding_length_between_copies": {"Si–Si": 13}}, "known_errors": ["Against 9 binding energies of H, O and small molecules on Ru, Rh and Ir, derived from measurements, the mean absolute error was 0.33 eV (29% of the mean size) in rev-vdW-DF2, 0.49 (43%) in r²SCAN+rVV10, 0.33 (29%) in optB88-vdW and 0.29 (25%) in RPBE. In rev-vdW-DF2, all of them were too strong. RPBE's error is mostly that of NH₃ and two alkanes, which it binds too weakly or not at all. In rev-vdW-DF2, 7 differences between them of over 0.2 eV (0.61 on average) were 25% off, and 100% had the right sign. So rev-vdW-DF2 missed our pass mark (0.2 eV and 25%, with differences under 50% off and 85% right in sign). Trends between faces are barely tested. No measured case had a halogen, a precursor or a large ligand, or was on Mo or a compound.", "That check is of clean faces. Among spectators only two values were checked, water's binding among O on Ru and CO's barrier to burning among O on Rh (with 0.44 of a layer, against the measured 0.5), and the mean absolute error was 0.18 eV (20% of the mean size) in rev-vdW-DF2, 0.33 (37%) in r²SCAN+rVV10, 0.18 (21%) in optB88-vdW and 0.27 (30%) in RPBE. These are too few for a pass.", "A lower arrangement may exist. A fragment that is no step's reactant has seldom had such a start.", "Of 161 random states and tops on covered faces, a search twice as long from another seed found one lower by over 0.1 eV for 29 (18%), by 1.12 eV at most, and only a higher one for 25. It found one for 1 of the 2 that had none.", "In 14 random cases with no spin in the narrower cells, VASP's r²SCAN+rVV10 gave the saddles' heights over their two ends within 0.008 eV of this program's on average (1.0% of their mean size), and 0.04 eV at worst."], "search": "The learned potential PET-MAD relaxed 32 starts. Another learned potential relaxed the lowest again, with more starts. DFT relaxed 2 of the proposed structures.", "reaction": "0.5 H2(g) → H*", "its_energy_eV": {"covered": {"rev-vdW-DF2": -0.56, "r²SCAN+rVV10": -0.6, "optB88-vdW": -0.6, "RPBE": -0.37, "range": "0.23 eV, 43% of their mean size (0.04 eV without RPBE)", "signs": "agree"}, "clean": {"rev-vdW-DF2": -0.27, "r²SCAN+rVV10": -0.34, "optB88-vdW": -0.22, "RPBE": -0.18}}, "rise_from_the_clean_face_eV": {"rev-vdW-DF2": -0.29, "r²SCAN+rVV10": -0.26, "optB88-vdW": -0.38, "RPBE": -0.19, "range": "0.19 eV, 68% of their mean size (0.12 eV without RPBE)", "signs": "agree"}, "in_rev-vdW-DF2": {"bonded": "H to 1 Si", "bonded_on_the_clean_face": "H to 2 Ni", "bonds_to_the_slab_Å": {"H1–Si(l)": [1.5]}, "bader_charge_e": -0.63, "work_function_eV": {"the_layer_alone": 4.77, "with_it": 4.79}, "wavenumbers_cm-1": "537 585 2052", "structure_Å": "H1 0.00 0.00 2.83; Si(l) 0.40 -0.63 1.53"}, "notes_on_the_results": {"doubts": ["H* moves an atom of the slab or the layer by 1.31 Å, so it doesn't simply lie on the face as that was cut."]}, "run_times": ["a search for a fragment's layers with the learned potential PET-MAD (97 atoms): 3,870 s on 16 vCPUs (AMD EPYC).", "anneals by molecular dynamics, and relaxations with a learned potential, and not DFT (84 atoms): 68 s on one shared H100.", "relaxations with a learned potential, and not DFT, 2 runs (84 to 85 atoms): 1 to 4 s each on one shared H100.", "rev-vdW-DF2 relaxation of a slab in our DFT code, 7 runs (84 to 85 atoms): 62 to 105 s each on 16 vCPUs (AMD EPYC, Intel Xeon).", "rev-vdW-DF2 single point on a slab in our DFT code, with a search for lower electronic states, 3 runs (84 to 85 atoms): 21 to 303 s each on 16 vCPUs (AMD EPYC).", "a search for a fragment's poses with the learned potential PET-MAD (85 atoms): 102 s on 16 vCPUs (AMD EPYC).", "r²SCAN+rVV10 single point on a slab in our DFT code, with a search for lower electronic states, 2 runs (84 to 85 atoms): 113 to 145 s each on 16 vCPUs (AMD EPYC).", "optB88-vdW single point on a slab in our DFT code, with a search for lower electronic states, 2 runs (84 to 85 atoms): 67 to 71 s each on 16 vCPUs (AMD EPYC, Intel Xeon).", "RPBE single point on a slab in our DFT code, with a search for lower electronic states, 2 runs (84 to 85 atoms): 35 to 44 s each on 16 vCPUs (AMD EPYC).", "rev-vdW-DF2 force constants of an adsorbate by finite differences in our DFT code (85 atoms): 175 s on 16 vCPUs (Intel Xeon)."]}